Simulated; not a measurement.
{"material": "amorphous B₅₄Al₂₈Mg₁₃Si₅ oxynitride with 25% N", "nominal_atomic_percent": {"Al": 12.19, "B": 23.5, "Mg": 5.66, "N": 14.12, "O": 42.36, "Si": 2.18}, "how_its_cells_were_made": "The learned potential PET-MAD-S 1.6 cooled 6 melts of about 100 atoms (starting temperature 3000 to 4100 K) at 84 to 110 K/ps, with its pressure corrected to DFT's, to 45% of their starting temperature, and then to 300 K in a few ps. VASP, in r²SCAN+rVV10 without spin, then relaxed each glass's atoms and volume at 0 K. Springs kept the hot anions from pairing. So fast a quench leaves more disorder than a real glass has, and the composition may really crystallise or unmix.", "caution": "Some of these results are doubtful; see the notes after them.", "cell": "Number 1 of 6. One cell's values scatter about the glass's.", "atoms_in_the_cell": {"Al": 12, "B": 24, "Mg": 6, "N": 14, "O": 43, "Si": 2}, "structure": {"method": "A learned potential's quench, last relaxed in r²SCAN+rVV10 by our DFT code.", "cubic_cell_side_angstrom": 10.359, "positions_angstrom": {"Al": [[7.22, 2.33, 4.59], [9.6, 6.98, 9.04], [4.31, 3.08, 3.39], [8.75, 4.01, 8.82], [8.12, 4.42, 2.31], [0.37, 5.27, 3.27], [1.23, 7.44, 5.42], [2.6, 5.5, 7.24], [0.81, 2.24, 7.63], [6.18, 0.84, 9.82], [2.93, 0.03, 9.22], [4.7, 6.31, 9.13]], "B": [[4.9, 3.27, 9.48], [9.89, 0.16, 8.62], [0.59, 9.82, 6.39], [6.32, 1.73, 7.13], [8.46, 6.3, 3.91], [6.97, 3.39, 0.25], [2.92, 0.28, 6.21], [6.96, 7.86, 10.23], [6.5, 7.89, 6.04], [4.6, 1.57, 5.33], [7.35, 9.73, 4.55], [4.54, 8.78, 9.66], [6.28, 4.86, 4.11], [1.54, 4.06, 9.65], [1.94, 7.85, 9.9], [7.84, 6.04, 7.36], [10.29, 5.04, 0.64], [8.59, 10.14, 0.54], [1.88, 3.04, 2.3], [3.93, 1.85, 7.74], [3.39, 6.8, 1.26], [2.67, 3.33, 5.71], [1.35, 1.83, 0.2], [4.07, 7.39, 6.26]], "Mg": [[3.88, 9.06, 4.19], [10.1, 4.75, 6.3], [0.68, 0.03, 1.85], [8.24, 0.35, 6.71], [5.82, 6.0, 1.9], [5.41, 4.43, 6.88]], "N": [[2.85, 0.91, 7.55], [5.63, 7.88, 9.62], [4.98, 2.14, 6.77], [7.21, 5.75, 3.46], [5.82, 2.6, 10.3], [10.32, 0.44, 7.32], [2.07, 7.28, 0.91], [4.09, 6.57, 7.39], [9.18, 9.51, 1.69], [9.4, 0.17, 9.78], [1.23, 2.67, 9.43], [3.11, 8.53, 9.38], [9.65, 5.24, 1.85], [4.05, 0.25, 5.37]], "O": [[7.39, 2.12, 6.38], [6.68, 0.81, 8.1], [2.98, 7.79, 5.49], [7.23, 10.29, 0.45], [3.43, 4.31, 6.25], [3.91, 2.44, 8.96], [1.72, 10.16, 5.71], [9.16, 6.37, 7.41], [1.02, 2.14, 1.56], [3.31, 2.55, 4.78], [3.21, 2.87, 2.08], [6.89, 4.53, 1.03], [2.08, 4.89, 8.74], [8.18, 3.02, 10.11], [6.85, 9.17, 3.41], [1.23, 5.96, 6.29], [5.13, 4.63, 3.33], [8.04, 2.99, 3.24], [7.96, 0.55, 4.66], [0.76, 7.79, 9.23], [1.41, 3.08, 6.17], [1.2, 6.89, 3.63], [7.04, 7.67, 1.31], [4.26, 6.07, 0.57], [6.48, 4.19, 5.25], [1.8, 0.52, 0.11], [7.42, 4.88, 7.93], [2.03, 9.33, 2.93], [4.67, 10.22, 9.78], [6.89, 6.77, 6.68], [1.23, 4.6, 0.54], [5.49, 1.92, 4.2], [9.72, 3.33, 7.58], [3.66, 7.24, 2.61], [5.21, 7.94, 5.58], [8.1, 7.71, 9.52], [1.41, 3.89, 3.27], [8.81, 7.55, 3.5], [9.65, 5.31, 9.74], [7.31, 9.0, 5.79], [9.46, 5.52, 4.56], [4.99, 4.54, 8.94], [0.08, 8.6, 6.09]], "Si": [[2.03, 7.79, 2.53], [8.02, 8.52, 2.4]]}}, "density": {"method": "The volume that VASP's r²SCAN+rVV10 gave after the learned potential's quench.", "known_error": "It was 4% from the measured density (root mean square) in 45 oxide glasses and dense films.", "g_per_cm3": 2.49}, "thermal_conductivity": {"method": "Calculated by the harmonic theory of Allen and Feldman, in r²SCAN+rVV10 without spin, by our plane-wave PAW DFT code. That relaxed the cell's atoms again at its volume, to 0.003 eV/Å, and found its force constants by perturbation theory, at 500 eV and Γ. They were interpolated to 4×4×4 wavevectors, with the long-ranged forces of the Born charges. A mode's diffusivity sums its couplings to the others by the heat flux, and we gave that sum's delta function a Gaussian's standard deviation of 1.8 meV, which is four spacings of the lower half of the modes. The modes have Bose–Einstein statistics, and the structure is frozen at every temperature. Anharmonicity, the long free paths of sound waves, any electrons' heat and a film's interfaces are left out.", "known_error": "It usually reads low, and it failed its check on films. For about 55 bulk oxide glasses at room temperature, it gave a median 0.8 of the measured value, and 0.65 to 1.1 for eight in ten. About a quarter of those were measured as diffusivities, which we multiplied by our own heat capacities. For 19 oxide and nitride films the median was 0.8 too, but that range was 0.5 to 1.6, and it predicted the changes between one laboratory's films no better than assuming none. In–Zn and In–Ga–Zn oxides read 0.45 to 0.75, and no oxide of Hf or Zr could be checked. Other temperatures are nearly unchecked, and the cold values can be much lower still, as Si₃N₄'s was at 100 K.", "cautions": ["Some of these results are doubtful; see the notes after them."], "at_300_k_w_per_m_k": 0.964, "along_x_y_and_z_at_300_k_w_per_m_k": [1.08, 0.875, 0.935], "by_temperature_w_per_m_k": {"100 K": 0.449, "150 K": 0.644, "200 K": 0.784, "250 K": 0.887, "300 K": 0.964, "400 K": 1.07, "500 K": 1.14, "600 K": 1.19}, "notes_on_the_results": {"cautions": ["In this cell, some interpolated modes away from Γ are imaginary, and are left out."]}}, "dielectric_response": {"method": "Perturbation theory in r²SCAN+rVV10 by our DFT code, on a shifted 2×2×2 mesh, with the ions' part from the harmonic modes at Γ. One soft mode can dominate that part in a cell.", "known_error": "These weren't themselves checked against measurements. In 356 oxide cells both constants were a median 2% above those of a method in VASP, whose static constant erred by about 25% against measured oxides. That one was 1.6 to 1.8 times too high for five of nine films with much La or Zr, and only 0.4 to 0.6 of the four highest measured constants, those of Nb₂O₅, SrTa₂O₆, LaLuO₃ and a bismuth borate.", "electronic_dielectric_constant": 2.79, "static_dielectric_constant": 7.07, "mean_born_charges_e": {"Al": 2.75, "B": 2.06, "Mg": 2.11, "N": -1.95, "O": -1.72, "Si": 3.12}}, "notes_on_the_results": {"caution": ["In this cell, as last relaxed in r²SCAN+rVV10 by our DFT code, boron has only two neighbours within 2 Å at 1 of 24 sites. The learned potential's fast quench often leaves such atoms, which a real glass needn't have. In r²SCAN+rVV10, cells with them typically have a harmonic mode at 1,800 to 2,100 cm⁻¹, which cells without them lack."]}, "run_times": ["r²SCAN+rVV10 relaxation, perturbation theory with a field and Allen–Feldman sums in our DFT code (101 atoms): 361 s on 16 vCPUs (AMD EPYC)."]}